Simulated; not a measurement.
{"formula": "EuCuOSe", "space_group": "P4/nmm", "property": "Bader charges", "method": {"name": "r²SCAN, with Bader's analysis of the density", "program": "our DFT code", "known_error": "In our tests on over 100 crystals, our DFT code's and VASP's mean charges of an element differed by 0.01 e in the median, and by about 0.3 e at most, in perchlorates, where our DFT code's match a calculation with all the electrons."}, "notes": ["A Bader charge is not an oxidation state: in a salt it's usually smaller, and in an alloy it also counts how the atoms share the space.", "Our own script averages the atoms' charges, and gives any maximum of the density on a bond between two like atoms of a non-metal or metalloid to those atoms.", "Electrons between the atoms, as in an electride, count as an atom's unless the density has a maximum there.", "The remaining notes are on the crystal's structure and ground state.", "r²SCAN can make the volume of a compound of divalent Eu 5% too small. It also binds trivalent Eu too weakly, by about 0.6 eV for each Eu atom beyond its usual error, in our test against measurement.", "r²SCAN can choose the wrong magnetic order in a metal."], "caution": "The crystal's structure or ground state is in some doubt; see the notes after the results.", "structure": {"origin_choice": 2, "cell": {"a": 3.964, "c": 8.943}, "sites": [["Eu", "2c", 0.25, 0.25, 0.3719], ["Cu", "2a", 0.75, 0.25, 0], ["O", "2b", 0.75, 0.25, 0.5], ["Se", "2c", 0.25, 0.25, 0.8338]], "relaxed_in": "r²SCAN", "starting_structure": "a calculated one from the Materials Project"}, "values": {"mean_charges_e": {"Eu": 1.88, "Cu": 0.39, "O": -1.33, "Se": -0.94}, "mean_basin_volumes_Å3": {"Eu": 17.0, "Cu": 13.4, "O": 13.1, "Se": 26.8}}, "ground_state": {"method": "r²SCAN", "program": "our DFT code", "energy_above_hull_meV_per_atom": 0, "magnetic_order": "ferromagnetic", "kind_of_order_is_decided_in_this_method": false}, "notes_on_the_results": {"notes": ["The remaining notes are on the crystal's structure and ground state.", "Its Eu has a moment of about 6 μB, which marks it as trivalent, or nearly so. The real trivalent ion has no moment in its ground state, since its orbital moment, which is left out here, cancels its spin. r²SCAN also puts its one empty majority-spin 4f level at or just above the Fermi level, which closes any real gap or makes it far too narrow.", "The magnetic order is undecided, since the lowest states are too close to rank with confidence.", "r²SCAN puts europium's filled 4f states too high, which often closes a gap, and then makes its magnetic order unreliable. In that functional the crystal's electrons nearly fill whole bands, so the real one may well be a semiconductor."]}, "run_times": {"this_property": ["Our DFT code, r²SCAN single point with Bader charges (8 atoms, 648 k-points, spin-polarised): 58 s on 4 vCPUs (AMD EPYC)."]}}